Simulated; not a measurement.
{"formula": "SrTeS3", "space_group": "P2_12_12_1", "property": "band gap under pressure", "method": {"name": "r²SCAN+rVV10, from cells of slightly less and more volume with the shape and atoms relaxed, at 0 K", "program": "dft", "known_error": "In our tests of r²SCAN on nine mostly stiff crystals without moments, the gap's dE/d ln V was on average 1.0 eV from the measured one and its dE/dP 7 meV per GPa, though a soft crystal's error per GPa can be many times that."}, "notes": ["The slopes leave out spin–orbit coupling, which can change them.", "The remaining notes are on the crystal's structure and ground state.", "The gap in r²SCAN+rVV10 is typically 20 to 30% too narrow, by our tests."], "caution": "The crystal's structure or ground state is in some doubt; see the notes after the results.", "structure": {"cell": {"a": 4.271, "b": 8.147, "c": 14.368}, "sites": [["Sr", "4a", 0.0148, 0.1566, 0.1652], ["Te", "4a", 0.1091, 0.4051, 0.5741], ["S", "4a", 0.0094, 0.7787, 0.1377], ["S", "4a", 0.0178, 0.56, 0.7137], ["S", "4a", 0.0402, 0.4037, 1.0001]], "relaxed_in": "r²SCAN+rVV10", "starting_structure": "a guess, made by putting other elements into another crystal's structure, and relaxing or resizing it with learned potentials"}, "values": {"gap_slope_with_pressure_meV_per_GPa": -168, "gap_slope_with_log_volume_eV": 5.27, "least_direct_gap_slope_with_log_volume_eV": 4.19, "hydrostatic_bulk_modulus_GPa": 31.4}, "ground_state": {"method": "r²SCAN+rVV10", "program": "dft", "energy_above_hull_meV_per_atom": 0, "band_gap_eV": 1.58, "band_gap_with_spin_orbit_eV": 1.52, "magnetic_order": "none"}, "notes_on_the_results": {"notes": ["With 2% less and more volume (steps of 0.02 in ln V), and the shape and atoms relaxed, the pressure changes by +0.67 and −0.59 GPa, which is a bulk modulus of 31.4 GPa. Each 1% of volume changes a by 0.68%, b by 0.11% and c by 0.20%.", "The r²SCAN+rVV10 gap changes by −105 meV when squeezed and by +105 meV when stretched, so dE/d ln V is 5.27 eV and dE/dP is −167.6 meV per GPa.", "The least direct gap changes by −84 meV when squeezed and by +84 meV when stretched, so its dE/d ln V is 4.19 eV and its dE/dP is −133.5 meV per GPa.", "The remaining notes are on the crystal's structure and ground state.", "Only estimates put some other structures of this formula higher, so one may still be lower. They rest partly on a stored DFT result in the DFT code's r²SCAN, shifted by a fit to the scale of the DFT code's r²SCAN+rVV10, and partly on a structure that a learned potential relaxed, and DFT didn't."]}, "run_times": {"this_property": ["r²SCAN+rVV10 relaxation in a fixed cell, 8 runs (20 atoms, 84 k-points): from 24 s (3 steps) to 51 s (6 steps) on 16 vCPUs (AMD EPYC), summing to 4.7 min.", "r²SCAN+rVV10 single point with band energies, 3 runs (20 atoms, 24 k-points, bands at 46 k-points): 21 to 22 s each on 16 vCPUs (AMD EPYC), summing to 64 s.", "Together these used 92 vCPU-minutes."]}}